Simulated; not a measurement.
{"formula": "(NH4)2Mo4O13", "space_group": "P-1", "property": "refractive index and optical absorption", "method": {"name": "r²SCAN+rVV10 by independent particles, moved to HSE06's gap, without excitons, local fields, phonons or spin–orbit coupling", "program": "dft", "known_error": "In our tests on 54 crystals with direct gaps over 1.2 eV, it missed the refractive index measured below the gap by 3% on average, while Abbe numbers were about a quarter too high, and absorption near the edge was often only half the measured."}, "notes": ["Local fields would lower the index and the absorption most for light polarised perpendicular to its chains.", "The onsets share the error of HSE06's gap. In our tests on 35 oxides of early transition metals to which it gave over 4 eV, HSE06's gap was always wider than the measured one, mostly an edge of absorption, by 1.0 eV on average.", "Coordinates of k are in the reciprocal axes of the conventional cell.", "The remaining notes are on the crystal's structure and ground state.", "In a wide-gap oxide of Ti, V, Nb, Ta, Mo or W, the gap in r²SCAN+rVV10 is typically 0 to 15% below the measured edge of absorption, by our tests."], "structure": {"cell": {"a": 8.222, "b": 8.239, "c": 10.104, "alpha": 104.18, "beta": 105.66, "gamma": 109.33}, "sites": [["N", "2i", 0.1268, 0.0743, 0.3178], ["N", "2i", 0.1825, 0.6439, 0.4206], ["H", "2i", 0.0522, 0.1392, 0.2723], ["H", "2i", 0.1125, 0.0756, 0.4152], ["H", "2i", 0.0797, 0.9409, 0.2475], ["H", "2i", 0.0861, 0.6116, 0.3182], ["H", "2i", 0.1485, 0.5327, 0.4531], ["H", "2i", 0.1824, 0.7557, 0.4934], ["H", "2i", 0.265, 0.146, 0.3361], ["H", "2i", 0.3125, 0.675, 0.4155], ["Mo", "2i", 0.2716, 0.4587, 0.9633], ["Mo", "2i", 0.2732, 0.854, 0.9504], ["Mo", "2i", 0.4188, 0.5071, 0.7047], ["Mo", "2i", 0.4404, 0.1181, 0.7236], ["O", "2i", 0.044, 0.3356, 0.8422], ["O", "2i", 0.0761, 0.7301, 0.7912], ["O", "2i", 0.1922, 0.3853, 0.5758], ["O", "2i", 0.2084, 0.9875, 0.6093], ["O", "2i", 0.2126, 0.9961, 0.0578], ["O", "2i", 0.2795, 0.6962, 0.07], ["O", "2i", 0.2928, 0.3801, 0.1088], ["O", "2i", 0.3738, 0.6422, 0.8589], ["O", "2i", 0.3978, 0.3494, 0.8662], ["O", "2i", 0.4294, 0.0192, 0.8825], ["O", "2i", 0.4434, 0.9891, 0.3497], ["O", "2i", 0.4774, 0.3382, 0.3651], ["O", "2i", 0.4968, 0.6854, 0.3462]], "relaxed_in": "r²SCAN+rVV10", "starting_structure": "a measured one from the Crystallography Open Database"}, "values": {"refractive_index_at_long_wavelengths": 2.04, "electronic_permittivity": 4.15, "refractive_index_at_589_nm": 2.1, "refractive_index_at_589_nm_by_polarisation": {"at 16° from b": 2.07, "at 9° from a": 2.1, "nearly perpendicular to the ab plane": 2.12}, "birefringence_at_long_wavelengths": 0.043, "birefringence_at_589_nm": 0.046, "abbe_number": 24, "onset_of_direct_absorption_at_1_per_μm_eV": 4.65, "onset_above_band_gap_eV": 0.05, "onset_of_direct_absorption_at_10_per_μm_eV": 4.92, "direct_absorption_at_589_nm_per_μm": 0, "efficiency_of_an_ideal_solar_cell_0.5_μm_thick_by_direct_absorption_percent": 0.0}, "ground_state": {"method": "r²SCAN+rVV10", "program": "dft", "energy_above_hull_meV_per_atom": 0, "magnetic_order": "none"}, "notes_on_the_results": {"notes": ["Every transition is moved up by 1.10 eV, which makes the least direct gap 4.65 eV, as in HSE06. The band gap in HSE06 is 4.60 eV, and without phonons nothing is absorbed between the two.", "The transition across r²SCAN+rVV10's least direct gap, at a point near k = (−0.07, 0.24, 0.36), is weak: its Kane energy 2|p|²/m is 0.06 eV, as a mean over polarisations. That is summed over the 2 transitions within about 0.03 eV of the lowest. The first transition at that point whose mean Kane energy is 1 eV or more lies 0.88 eV higher.", "Some polarisation reaches 1 per μm at 4.65 eV, and at 4.75 eV all of them do, a spread of 0.10 eV. The first polarisation lies at 42° from a and the last at 38° from a, 75° apart.", "Up to 12 eV, the mean ε₂, smoothed by 0.1 eV, has peaks of 7.1 at 6.5 eV and 5.1 at 9.5 eV."]}, "run_times": {"this_property": ["HSE06 single point with band energies (54 atoms, 12 k-points, bands at 8 k-points): 65 s on 16 vCPUs (AMD EPYC).", "r²SCAN+rVV10 single point with independent-particle optics (54 atoms, 36 k-points, 328 bands, k·p interpolation between the k-points): 58 s on 16 vCPUs (AMD EPYC).", "r²SCAN+rVV10 single point with independent-particle optics (54 atoms, 36 k-points, 1 k-point for the optics, 124 empty bands): 50 s on 16 vCPUs (AMD EPYC).", "Together these used 46 vCPU-minutes."]}}